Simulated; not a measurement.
{"formula": "Ba2Au3InSb4", "space_group": "P-4m2", "property": "Mössbauer parameters", "of": {"nucleus": "121Sb"}, "method": {"name": "r²SCAN+rVV10", "program": "dft", "known_error": "In our tests its isomer shifts missed 16 measured ones by 0.5 mm/s on average, and its quadrupole couplings missed 83 measured ones of various elements, three of them Sb's, by 10% in the median."}, "notes": ["The parameters are for atoms at rest. Velocities are for the γ ray of 37.13 keV. The coupling is eQVzz, for the ground level's tabulated quadrupole moment Q of −543 mb (Stone, IAEA, INDC(NDS)-0833, 2021). A site's number counts its element's sites in the structure's order.", "The isomer shift is against InSb, from the density at the nucleus by a straight line that is fitted to the measured shifts of 16 sites. In our tests that line put InSb itself at +0.47 mm/s, and not at zero. How well it ranks similar crystals hasn't been tested.", "Spin–orbit coupling is left out, which can move the gradients at and beside Au, In and Sb. In our tests it moved some heavy elements' by next to nothing, and Bi's in Bi₂Se₃ by over half."], "structure": {"cell": {"a": 5.021, "c": 10.934}, "sites": [["Ba", "2g", 0, 0.5, 0.2529], ["Au", "1a", 0, 0, 0], ["Au", "2g", 0, 0.5, 0.6174], ["In", "1b", 0.5, 0.5, 0], ["Sb", "1c", 0.5, 0.5, 0.5], ["Sb", "1d", 0, 0, 0.5], ["Sb", "2g", 0, 0.5, 0.8663]], "relaxed_in": "r²SCAN+rVV10", "starting_structure": "a calculated one from the Alexandria database"}, "values": {"sites": {"Sb1": {"isomer_shift_mm_per_s": -1.64, "quadrupole_coupling_mm_per_s": 11.22, "Vzz_1e21_V_per_m2": -25.6, "asymmetry": 0, "Vzz_axis": "along c"}, "Sb2": {"isomer_shift_mm_per_s": -1.63, "quadrupole_coupling_mm_per_s": 11.69, "Vzz_1e21_V_per_m2": -26.7, "asymmetry": 0, "Vzz_axis": "along c"}, "Sb3": {"isomer_shift_mm_per_s": 0.29, "quadrupole_coupling_mm_per_s": -2.35, "Vzz_1e21_V_per_m2": 5.37, "asymmetry": 0.35, "Vzz_axis": "at right angles to c"}}, "mean_isomer_shift_mm_per_s": -0.68}, "ground_state": {"method": "r²SCAN+rVV10", "program": "dft", "energy_above_hull_meV_per_atom": 64, "magnetic_order": "none"}, "notes_on_the_results": {"notes": ["By Löwdin's projections, Sb1's valence shell holds 1.73 s and 3.54 p electrons, of which the p orbital along the axis of Vzz holds 1.35 electrons, and the two across it 1.09 each on average; Sb2's valence shell holds 1.73 s and 3.53 p electrons, of which the p orbital along the axis of Vzz holds 1.35 electrons, and the two across it 1.09 each on average; Sb3's valence shell holds 1.57 s and 3.67 p electrons, of which the p orbital along the axis of Vzz holds 1.10 electrons, and the two across it 1.29 each on average. These counts move charge from anions to cations, so they compare only between sites with like neighbours, and to about 0.03 electron. In our tests such counts followed large changes of a gradient, but not always those of about 10%. In a few test crystals an s electron was worth about −19 mm/s of shift, and a p electron +1."]}, "run_times": {"this_property": ["r²SCAN+rVV10 single point with electric field gradients, 2 runs (10 atoms): 20 s (648 k-points) and 39 s (1,440 k-points) on 16 vCPUs (AMD EPYC).", "r²SCAN+rVV10 single point (10 atoms, 294 k-points): 72 s on 4 vCPUs (Intel Xeon).", "Together these used 21 vCPU-minutes."]}}